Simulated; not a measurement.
{"material": "CoSi on InAlAs₂(001)", "family": "semiconductors under one contact", "design": {"semiconductor": "InAlAs2", "face": "(001)", "contact": "CoSi"}, "name": "CoSi on InAlAs₂(001)", "semiconductor": "InAlAs2", "semiconductor_face": "(001)", "contact": "CoSi", "contact_structure": "FeSi type", "contact_space_group": "P2_13", "spin": "none, so any magnetic order is left out", "terminating_element": null, "segregated_element": null, "method": "Periodic cells of alternating semiconductor and contact, each with two interfaces and its own orientation of the contact, which takes the strain. The learned potential PET-MAD chose each cell's endings and arrangement. Our DFT code then relaxed all but the semiconductor's middle in r²SCAN (PAW, 480 eV). A barrier joins r²SCAN's Fermi level to the bulk's HSE06 band edges through the electrostatic potential in that middle, with spin–orbit coupling in the valence edge. It and the interface energy are means of the cell's two interfaces. The interface energy is against the bulk semiconductor and the strained contact, whose strain energy is the learned potential's, at the chemical potentials given, which are in the middle of any range that is left free, and against the pure element for any added atoms. That with no reservoir has each cell at the potentials that favour it least, of those that the two crystals allow with the difference between the two mixed elements held as given. A relaxation has settled once its forces are under 0.12 eV/Å and the next step promises under 0.03 eV, or once they are under 0.35 eV/Å and two steps have gained under 0.03 eV.", "check_against_measurements": {"summary": "The calculated electron barriers were compared with 84 published values, for cleanly laid metals and a few silicides on 16 semiconductors, and their difference between two semiconductors under one contact was 0.42 eV off (root mean square), or 0.38 eV without two partly finished cases. Diamond, SiC, GaN and ZnO were then set aside, as their barriers had been 0.6 to 1.2 eV off in separate checks of changing the contact, and on the other eleven it was 0.30 eV off, against 0.58 eV for predicting none, with barriers that were 0.16 eV too low on average, and nearly 0.4 eV on ZnS, ZnTe and CdTe. The difference between two contacts on one III–V crystal was worse than predicting none, and so was that between two nitrides or other such compounds on Si or Ge. On Ge, counting a later comparison, six of the seven contacts that were calculated under 0.35 eV measure 0.49 to 0.60. The ordered alloys, InAs, GaSb, AlSb, AlP, BP, BAs, BeTe, CdSe, the polar faces of CdS, compound contacts on any of these but Si and Ge, hole barriers, interface energies and the effect of changing the face are unchecked.", "properties": {"electron barrier": {"bar": "missed, with an error in a change of 0.42 eV, against a bar of 0.40 and 1.50 for predicting no change, once two partly finished cases are counted", "least_change_taken_as_resolved": "0.45 eV"}}, "failed": {"a barrier's change between two contacts on one III–V crystal": "an error in a change of 0.22 eV, against a bar of 0.40 and 0.17 for predicting no change", "a barrier's change between two nitrides or other such compounds on Si or Ge": "an error in a change of 0.36 eV, against a bar of 0.40 and 0.26 for predicting no change"}}, "notes": ["arsenic's chemical potential is against its layers as r²SCAN relaxed them, which lie much further apart than in grey arsenic", "every interface is clean and at 0 K; the search lets the outer 3 to 4 Å of each crystal mix, which for a reactive metal can take up most or all of the contact, as that may be only 11 Å thick", "the search is short and can miss the lowest arrangement, and the barriers have no image lowering or band bending", "the k-mesh is shifted to leave out the zone's centre, so states at a band's very edge aren't sampled; a negative barrier means that the Fermi level lies in the band, and its size is rough", "VASP supplied the band edges' small steps from the k-mesh to the true extrema, and the spin–orbit shift", "the two mixed elements' chemical potentials differ as the energies of formation of InAs and AlAs do, or as nearly as the contact allows", "InAlAs₂ is an ordered crystal, which stands for the alloy with equal parts"], "caution": "Some of these results are doubtful; see the notes after them.", "electron_barrier_eV": 0.68, "hole_barrier_eV": 0.68, "hse06_band_gap_eV": 1.36, "interface_energy_J_per_m2": 1.93, "interface_energy_with_no_reservoir_J_per_m2": 2.36, "values_are": "means over the cells", "cells_without_a_result": 0, "barrier_standard_error_eV": 0.08, "barrier_standard_error_is": "from the 0.14 eV by which such a contact's cells usually scatter", "chemical_potentials_against_the_elements_eV": {"In": -0.37, "Al": -0.85, "As": -0.37, "Co": -0.49, "Si": -0.49}, "cells": [{"contact_face": "(110)", "contact_strains_percent": [0.6, -5.2], "area_angstrom2": 103.6, "formula": "Al24As53Co76In24Si68", "electron_barrier_eV": 0.61, "hole_barrier_eV": 0.75, "interface_energy_J_per_m2": 1.79, "rough_electron_barriers_at_the_semiconductors_upper_and_lower_faces_from_the_field_in_its_middle_eV": [0.69, 0.52], "k_mesh": [4, 2, 1], "largest_force_eV_per_angstrom": 0.084, "relaxation_settled": true, "thickest_mixed_layer_angstrom": 0.0, "contact_atoms": 144, "contact_atoms_over_3.6_angstrom_from_the_semiconductors": 96, "structure_from_the_learned_potential": {"lattice_angstrom": [[8.311, 0.0, 0.0], [0.0, 12.467, 0.0], [3.982, 4.819, 38.864]], "species": ["Co", "Co", "Co", "Si", "Co", "Si", "Si", "Si", "Si", "Si", "Si", "Si", "Si", "Si", "Si", "Si", "Co", "Co", "Co", "Co", "Si", "Si", "Si", "Si", "Co", "Co", "Co", "Co", "Co", "Co", "Co", "Co", "Si", "Si", "Co", "Co", "Si", "Co", "Co", "Si", "As", "As", "As", "As", "As", "In", "In", "In", "In", "In", "As", "As", "As", "As", "As", "As", "In", "Al", "Al", "Al", "Al", "Al", "Al", "As", "As", "As", "As", "As", "As", "In", "In", "In", "In", "In", "In", "As", "As", "As", "As", "As", "As", "Al", "Al", "Al", "Al", "Al", "Al", "As", "As", "As", "As", "As", "As", "In", "In", "In", "In", "In", "In", "As", "As", "As", "As", "As", "As", "Al", "Al", "Al", "Al", "Al", "Al", "As", "As", "As", "As", "As", "As", "In", "In", "In", "In", "In", "In", "As", "As", "As", "As", "As", "As", "Al", "Al", "Al", "Al", "Al", "Al", "As", "As", "As", "As", "As", "As", "Co", "Co", "Co", "Co", "Co", "Co", "Co", "Co", "Si", "Si", "Si", "Co", "Si", "Co", "Co", "Co", "Si", "Si", "Si", "Si", "Si", "Si", "Si", "Si", "Si", "Si", "Si", "Si", "Co", "Co", "Co", "Co", "Co", "Co", "Co", "Co", "Co", "Co", "Co", "Co", "Co", "Co", "Co", "Co", "Si", "Si", "Si", "Si", "Si", "Si", "Si", "Si", "Si", "Si", "Si", "Si", "Si", "Si", "Si", "Si", "Co", "Co", "Co", "Co", "Co", "Co", "Co", "Co", "Co", "Co", "Co", "Co", "Co", "Co", "Co", "Co", "Si", "Si", "Si", "Si", "Si", "Si", "Si", "Si", "Si", "Si", "Si", "Si", "Si", "Si", "Si", "Si", "Co", "Co", "Co", "Co", "Co", "Co", "Co", "Co", "Co", "Co", "Co", "Co"], "cartesian_positions_angstrom": [[1.569, 9.341, -15.754], [5.706, 3.095, -15.777], [5.722, 9.337, -15.744], [0.311, 7.471, -15.73], [1.572, 3.098, -15.768], [4.461, 7.469, -15.717], [4.464, 1.23, -15.718], [0.306, 1.237, -15.72], [7.849, 3.757, -15.194], [7.825, 10.002, -15.143], [3.678, 9.993, -15.137], [3.668, 3.755, -15.126], [5.748, 5.347, -14.777], [5.753, 11.558, -14.719], [1.602, 5.294, -14.745], [1.608, 11.549, -14.751], [7.796, 6.01, -14.165], [3.651, 12.218, -14.144], [7.791, 12.225, -14.154], [3.638, 5.978, -14.15], [2.391, 7.877, -14.133], [6.541, 7.877, -14.11], [6.532, 1.631, -14.122], [2.384, 1.638, -14.133], [0.354, 8.458, -13.584], [4.506, 8.43, -13.546], [4.492, 2.177, -13.55], [0.348, 2.195, -13.546], [6.562, 3.78, -13.441], [2.44, 10.017, -13.269], [6.582, 10.026, -13.257], [2.417, 3.758, -13.223], [4.476, 10.542, -12.663], [0.317, 10.528, -12.679], [1.523, 6.184, -12.62], [5.723, 12.439, -12.454], [4.473, 4.263, -12.645], [5.717, 6.125, -12.545], [1.577, 12.378, -12.588], [0.28, 4.301, -12.582], [3.675, 7.037, -11.968], [7.89, 7.153, -11.954], [3.659, 0.758, -11.91], [7.916, 0.74, -11.954], [6.623, 4.102, -11.141], [2.152, 2.775, -10.453], [6.348, 10.628, -10.509], [2.204, 10.591, -10.547], [1.91, 5.756, -10.096], [6.136, 6.37, -9.866], [4.224, 10.393, -8.805], [0.104, 10.41, -8.817], [0.144, 2.071, -8.66], [4.031, 2.066, -8.567], [3.992, 6.223, -8.45], [8.288, 6.262, -8.392], [6.173, 1.725, -9.976], [0.081, -0.019, -7.328], [8.292, 4.09, -7.207], [8.317, 8.432, -7.259], [4.155, -0.053, -7.294], [4.172, 4.115, -7.176], [4.109, 8.398, -7.279], [6.275, -0.008, -5.972], [6.237, 4.14, -5.87], [6.211, 8.341, -5.941], [2.105, -0.029, -5.91], [2.069, 4.144, -5.885], [2.064, 8.352, -5.902], [6.233, 10.389, -4.298], [6.233, 2.078, -4.298], [6.233, 6.233, -4.298], [2.078, 10.389, -4.298], [2.078, 2.078, -4.298], [2.078, 6.233, -4.298], [0.0, 10.389, -2.695], [0.0, 2.078, -2.695], [0.0, 6.233, -2.695], [4.156, 10.389, -2.695], [4.156, 2.078, -2.695], [4.156, 6.233, -2.695], [0.0, 0.0, -1.348], [8.311, 4.156, -1.348], [8.311, 8.311, -1.348], [4.156, 0.0, -1.348], [4.156, 4.156, -1.348], [4.156, 8.311, -1.348], [6.233, 0.0, 0.0], [6.233, 4.156, 0.0], [6.233, 8.311, 0.0], [2.078, 0.0, 0.0], [2.078, 4.156, 0.0], [2.078, 8.311, 0.0], [6.233, 10.389, 1.603], [6.233, 2.078, 1.603], [6.233, 6.233, 1.603], [2.078, 10.389, 1.603], [2.078, 2.078, 1.603], [2.078, 6.233, 1.603], [0.0, 10.389, 3.206], [0.0, 2.078, 3.206], [0.0, 6.233, 3.206], [4.156, 10.389, 3.206], [4.156, 2.078, 3.206], [4.156, 6.233, 3.206], [0.0, 0.0, 4.554], [8.311, 4.156, 4.554], [8.311, 8.311, 4.554], [4.156, 0.0, 4.554], [4.156, 4.156, 4.554], [4.156, 8.311, 4.554], [6.233, -0.118, 5.917], [6.23, 4.222, 5.923], [6.24, 8.346, 5.924], [2.075, -0.102, 5.896], [2.074, 4.158, 5.876], [2.081, 8.36, 5.909], [6.158, 2.036, 7.342], [2.003, 2.02, 7.365], [2.079, 6.254, 7.44], [6.25, 6.322, 7.571], [2.119, 10.367, 7.64], [6.291, 10.325, 7.675], [8.222, 2.027, 8.928], [4.081, 2.032, 8.929], [4.104, 6.403, 9.098], [0.083, 6.406, 9.115], [4.201, 10.372, 9.326], [0.076, 10.356, 9.361], [8.244, 4.167, 10.143], [4.073, 4.169, 10.147], [4.186, 0.113, 10.459], [0.04, 0.113, 10.462], [3.731, 8.356, 10.793], [0.6, 8.348, 10.843], [1.968, 3.76, 11.442], [6.132, 3.857, 11.446], [6.296, 0.054, 11.992], [2.143, 0.061, 11.997], [6.368, 6.43, 12.003], [2.219, 6.284, 12.04], [4.301, 7.023, 12.833], [2.242, 8.559, 12.823], [4.263, 0.737, 12.851], [0.103, 0.734, 12.852], [0.152, 7.02, 12.856], [6.392, 2.292, 13.083], [6.402, 8.548, 13.08], [2.238, 2.269, 13.104], [4.273, 9.227, 13.423], [0.142, 9.205, 13.499], [4.274, 2.869, 13.641], [5.532, 4.756, 13.636], [0.115, 2.861, 13.644], [1.373, 4.73, 13.655], [1.378, 11.043, 13.692], [5.525, 11.047, 13.712], [7.632, 11.632, 14.227], [7.646, 5.438, 14.215], [3.479, 11.647, 14.24], [3.498, 5.448, 14.226], [1.428, 7.04, 14.644], [5.582, 7.045, 14.642], [5.552, 0.761, 14.685], [1.39, 0.756, 14.692], [2.223, 9.548, 15.12], [6.368, 9.546, 15.162], [6.363, 3.31, 15.201], [2.209, 3.304, 15.214], [3.457, 7.703, 15.237], [7.638, 7.688, 15.275], [7.593, 1.433, 15.298], [3.44, 1.432, 15.299], [4.33, 3.904, 15.913], [0.173, 3.902, 15.917], [0.194, 10.122, 15.91], [4.336, 10.131, 15.918], [2.246, 11.684, 16.173], [2.252, 5.464, 16.133], [6.406, 11.681, 16.173], [6.403, 5.465, 16.13], [1.371, 1.68, 16.851], [1.395, 7.912, 16.819], [5.526, 1.679, 16.848], [5.542, 7.911, 16.814], [0.131, 12.264, 16.827], [0.132, 6.048, 16.804], [4.286, 12.266, 16.828], [4.286, 6.051, 16.805], [3.498, 8.59, 17.392], [3.49, 2.359, 17.423], [7.659, 8.591, 17.4], [7.645, 2.358, 17.423], [1.428, 10.121, 17.79], [1.421, 3.895, 17.796], [5.581, 10.121, 17.791], [5.578, 3.895, 17.793], [2.209, 0.195, 18.39], [2.213, 6.433, 18.372], [6.365, 0.195, 18.388], [6.369, 6.433, 18.37], [3.464, 10.79, 18.403], [3.462, 4.564, 18.395], [7.621, 10.789, 18.402], [7.618, 4.564, 18.395], [0.174, 7.016, 19.058], [0.169, 0.785, 19.076], [4.33, 7.017, 19.054], [4.325, 0.786, 19.074], [2.252, 8.577, 19.295], [2.247, 2.349, 19.313], [6.409, 8.577, 19.294], [6.403, 2.35, 19.311], [1.385, 11.033, 19.968], [1.385, 4.802, 19.968], [5.541, 11.033, 19.968], [5.542, 4.801, 19.963], [0.135, 9.162, 19.978], [0.132, 2.934, 19.991], [4.292, 9.164, 19.971], [4.287, 2.934, 19.989], [3.5, 5.472, 20.564], [3.498, 11.703, 20.566], [7.656, 5.472, 20.566], [7.654, 11.703, 20.568], [1.421, 7.006, 20.947], [1.42, 0.777, 20.96], [5.582, 7.007, 20.941], [5.578, 0.777, 20.956], [2.21, 9.553, 21.533], [2.21, 3.322, 21.546], [6.37, 9.553, 21.533], [6.369, 3.324, 21.541], [3.466, 7.678, 21.525], [3.461, 1.449, 21.548], [7.618, 7.68, 21.54], [7.618, 1.449, 21.551], [0.173, 3.906, 22.233], [0.165, 10.14, 22.217], [4.328, 3.908, 22.226], [4.333, 10.143, 22.213], [2.256, 5.462, 22.458], [2.254, 11.7, 22.456], [6.409, 5.467, 22.456], [6.411, 11.7, 22.456]]}, "structure_relaxed_in_r2scan": {"lattice_angstrom": [[8.311, 0.0, 0.0], [0.0, 12.467, 0.0], [3.983, 4.817, 38.885]], "species": ["Co", "Co", "Co", "Si", "Co", "Si", "Si", "Si", "Si", "Si", "Si", "Si", "Si", "Si", "Si", "Si", "Co", "Co", "Co", "Co", "Si", "Si", "Si", "Si", "Co", "Co", "Co", "Co", "Co", "Co", "Co", "Co", "Si", "Si", "Co", "Co", "Si", "Co", "Co", "Si", "As", "As", "As", "As", "As", "In", "In", "In", "In", "In", "As", "As", "As", "As", "As", "As", "In", "Al", "Al", "Al", "Al", "Al", "Al", "As", "As", "As", "As", "As", "As", "In", "In", "In", "In", "In", "In", "As", "As", "As", "As", "As", "As", "Al", "Al", "Al", "Al", "Al", "Al", "As", "As", "As", "As", "As", "As", "In", "In", "In", "In", "In", "In", "As", "As", "As", "As", "As", "As", "Al", "Al", "Al", "Al", "Al", "Al", "As", "As", "As", "As", "As", "As", "In", "In", "In", "In", "In", "In", "As", "As", "As", "As", "As", "As", "Al", "Al", "Al", "Al", "Al", "Al", "As", "As", "As", "As", "As", "As", "Co", "Co", "Co", "Co", "Co", "Co", "Co", "Co", "Si", "Si", "Si", "Co", "Si", "Co", "Co", "Co", "Si", "Si", "Si", "Si", "Si", "Si", "Si", "Si", "Si", "Si", "Si", "Si", "Co", "Co", "Co", "Co", "Co", "Co", "Co", "Co", "Co", "Co", "Co", "Co", "Co", "Co", "Co", "Co", "Si", "Si", "Si", "Si", "Si", "Si", "Si", "Si", "Si", "Si", "Si", "Si", "Si", "Si", "Si", "Si", "Co", "Co", "Co", "Co", "Co", "Co", "Co", "Co", "Co", "Co", "Co", "Co", "Co", "Co", "Co", "Co", "Si", "Si", "Si", "Si", "Si", "Si", "Si", "Si", "Si", "Si", "Si", "Si", "Si", "Si", "Si", "Si", "Co", "Co", "Co", "Co", "Co", "Co", "Co", "Co", "Co", "Co", "Co", "Co"], "cartesian_positions_angstrom": [[1.567, 9.359, -15.746], [5.705, 3.106, -15.778], [5.72, 9.353, -15.735], [0.307, 7.474, -15.741], [1.571, 3.107, -15.771], [4.46, 7.471, -15.725], [4.462, 1.23, -15.732], [0.307, 1.236, -15.736], [7.854, 3.766, -15.199], [7.819, 10.009, -15.163], [3.671, 10.004, -15.153], [3.664, 3.761, -15.148], [5.751, 5.353, -14.775], [5.76, 11.563, -14.738], [1.609, 5.311, -14.758], [1.616, 11.562, -14.771], [7.796, 6.016, -14.143], [3.661, 12.214, -14.13], [7.798, 12.228, -14.138], [3.647, 5.983, -14.132], [2.383, 7.879, -14.143], [6.531, 7.881, -14.114], [6.524, 1.626, -14.133], [2.384, 1.641, -14.157], [0.346, 8.456, -13.567], [4.497, 8.43, -13.522], [4.484, 2.171, -13.528], [0.357, 2.18, -13.508], [6.576, 3.764, -13.444], [2.462, 10.026, -13.235], [6.603, 10.037, -13.226], [2.441, 3.762, -13.221], [4.499, 10.543, -12.682], [0.338, 10.524, -12.705], [1.54, 6.186, -12.615], [5.719, 12.435, -12.408], [4.497, 4.27, -12.684], [5.721, 6.13, -12.474], [1.578, 12.367, -12.586], [0.284, 4.301, -12.602], [3.673, 7.049, -11.942], [7.903, 7.14, -11.942], [3.65, 0.749, -11.897], [7.911, 0.712, -11.941], [6.64, 4.137, -11.128], [2.147, 2.803, -10.457], [6.381, 10.557, -10.542], [2.243, 10.545, -10.577], [1.884, 5.686, -10.087], [6.098, 6.404, -9.839], [4.252, 10.388, -8.803], [0.127, 10.389, -8.825], [0.121, 2.041, -8.682], [3.997, 2.066, -8.551], [3.944, 6.247, -8.437], [8.264, 6.256, -8.39], [6.124, 1.747, -10.008], [0.079, -0.032, -7.339], [8.277, 4.07, -7.228], [8.316, 8.42, -7.258], [4.165, -0.055, -7.291], [4.16, 4.121, -7.183], [4.102, 8.404, -7.264], [6.281, -0.012, -5.956], [6.229, 4.141, -5.867], [6.209, 8.339, -5.929], [2.106, -0.029, -5.907], [2.054, 4.144, -5.883], [2.057, 8.35, -5.886], [6.233, 10.389, -4.298], [6.233, 2.078, -4.298], [6.233, 6.233, -4.298], [2.078, 10.389, -4.298], [2.078, 2.078, -4.298], [2.078, 6.233, -4.298], [0.0, 10.389, -2.695], [0.0, 2.078, -2.695], [0.0, 6.233, -2.695], [4.156, 10.389, -2.695], [4.156, 2.078, -2.695], [4.156, 6.233, -2.695], [0.0, 0.0, -1.348], [8.311, 4.156, -1.348], [8.311, 8.311, -1.348], [4.156, 0.0, -1.348], [4.156, 4.156, -1.348], [4.156, 8.311, -1.348], [6.233, 0.0, 0.0], [6.233, 4.156, 0.0], [6.233, 8.311, 0.0], [2.078, 0.0, 0.0], [2.078, 4.156, 0.0], [2.078, 8.311, 0.0], [6.233, 10.389, 1.603], [6.233, 2.078, 1.603], [6.233, 6.233, 1.603], [2.078, 10.389, 1.603], [2.078, 2.078, 1.603], [2.078, 6.233, 1.603], [0.0, 10.389, 3.206], [0.0, 2.078, 3.206], [0.0, 6.233, 3.206], [4.156, 10.389, 3.206], [4.156, 2.078, 3.206], [4.156, 6.233, 3.206], [0.0, 0.0, 4.554], [8.311, 4.156, 4.554], [8.311, 8.311, 4.554], [4.156, 0.0, 4.554], [4.156, 4.156, 4.554], [4.156, 8.311, 4.554], [6.233, -0.115, 5.911], [6.23, 4.22, 5.912], [6.239, 8.356, 5.915], [2.072, -0.101, 5.896], [2.073, 4.158, 5.87], [2.081, 8.363, 5.911], [6.155, 2.039, 7.346], [1.992, 2.024, 7.372], [2.073, 6.249, 7.448], [6.246, 6.322, 7.557], [2.122, 10.368, 7.654], [6.291, 10.332, 7.676], [8.213, 2.049, 8.938], [4.072, 2.044, 8.928], [4.106, 6.404, 9.096], [0.064, 6.418, 9.118], [4.211, 10.377, 9.32], [0.069, 10.358, 9.351], [8.189, 4.19, 10.169], [4.024, 4.175, 10.159], [4.179, 0.121, 10.458], [0.029, 0.118, 10.462], [3.721, 8.377, 10.796], [0.653, 8.376, 10.846], [1.916, 3.751, 11.452], [6.066, 3.834, 11.463], [6.281, 0.036, 11.973], [2.129, 0.056, 11.973], [6.38, 6.463, 11.997], [2.227, 6.286, 12.013], [4.331, 7.014, 12.798], [2.253, 8.544, 12.829], [4.265, 0.734, 12.85], [0.105, 0.728, 12.85], [0.172, 7.003, 12.809], [6.404, 2.285, 13.083], [6.396, 8.553, 13.07], [2.248, 2.267, 13.089], [4.273, 9.217, 13.459], [0.145, 9.196, 13.5], [4.284, 2.873, 13.643], [5.532, 4.76, 13.628], [0.127, 2.865, 13.645], [1.373, 4.738, 13.643], [1.383, 11.04, 13.693], [5.53, 11.044, 13.711], [7.636, 11.644, 14.235], [7.639, 5.448, 14.222], [3.481, 11.658, 14.244], [3.49, 5.46, 14.224], [1.431, 7.034, 14.63], [5.593, 7.043, 14.641], [5.559, 0.758, 14.682], [1.397, 0.754, 14.687], [2.224, 9.548, 15.14], [6.371, 9.542, 15.173], [6.369, 3.312, 15.222], [2.215, 3.308, 15.229], [3.465, 7.699, 15.208], [7.648, 7.687, 15.254], [7.601, 1.434, 15.284], [3.447, 1.432, 15.283], [4.336, 3.912, 15.902], [0.179, 3.907, 15.91], [0.195, 10.126, 15.898], [4.339, 10.138, 15.902], [2.237, 11.682, 16.172], [2.249, 5.468, 16.138], [6.399, 11.677, 16.172], [6.4, 5.466, 16.136], [1.381, 1.684, 16.835], [1.405, 7.92, 16.804], [5.535, 1.685, 16.832], [5.55, 7.92, 16.8], [0.124, 12.268, 16.835], [0.129, 6.052, 16.809], [4.279, 12.269, 16.834], [4.283, 6.056, 16.809], [3.504, 8.588, 17.39], [3.498, 2.361, 17.427], [7.663, 8.585, 17.399], [7.653, 2.359, 17.426], [1.429, 10.12, 17.797], [1.423, 3.901, 17.805], [5.582, 10.12, 17.797], [5.58, 3.904, 17.801], [2.208, 0.202, 18.401], [2.212, 6.438, 18.378], [6.364, 0.201, 18.398], [6.367, 6.436, 18.376], [3.469, 10.788, 18.402], [3.468, 4.562, 18.396], [7.625, 10.785, 18.4], [7.625, 4.56, 18.4], [0.17, 7.018, 19.053], [0.165, 0.788, 19.072], [4.326, 7.02, 19.047], [4.322, 0.789, 19.07], [2.25, 8.581, 19.307], [2.243, 2.355, 19.326], [6.405, 8.582, 19.307], [6.4, 2.356, 19.323], [1.391, 11.046, 19.977], [1.395, 4.819, 19.977], [5.547, 11.048, 19.977], [5.549, 4.817, 19.97], [0.135, 9.163, 19.982], [0.132, 2.937, 19.995], [4.291, 9.166, 19.976], [4.287, 2.937, 19.992], [3.504, 5.474, 20.574], [3.499, 11.706, 20.577], [7.658, 5.472, 20.573], [7.657, 11.705, 20.578], [1.428, 7.012, 20.953], [1.423, 0.784, 20.971], [5.585, 7.012, 20.946], [5.582, 0.784, 20.966], [2.207, 9.558, 21.541], [2.207, 3.328, 21.552], [6.368, 9.56, 21.537], [6.366, 3.328, 21.545], [3.474, 7.676, 21.545], [3.468, 1.445, 21.566], [7.624, 7.677, 21.556], [7.625, 1.445, 21.573], [0.169, 3.907, 22.23], [0.161, 10.138, 22.224], [4.324, 3.908, 22.22], [4.329, 10.142, 22.219], [2.25, 5.469, 22.492], [2.247, 11.705, 22.487], [6.406, 5.472, 22.484], [6.406, 11.705, 22.484]]}}, {"contact_face": "(110)", "contact_strains_percent": [0.6, -5.2], "area_angstrom2": 103.6, "formula": "Al24As54Co64In24Si56", "electron_barrier_eV": 0.63, "hole_barrier_eV": 0.73, "interface_energy_J_per_m2": 1.95, "k_mesh": [4, 2, 1], "largest_force_eV_per_angstrom": 0.084, "relaxation_settled": true, "thickest_mixed_layer_angstrom": 0.0, "contact_atoms": 120, "contact_atoms_over_3.6_angstrom_from_the_semiconductors": 74, "structure_from_the_learned_potential": {"lattice_angstrom": [[-4.156, 4.156, 0.0], [-12.467, -12.467, 0.0], [-3.769, -7.666, 36.97]], "species": ["Co", "Co", "Co", "Si", "Co", "Si", "Si", "Si", "Si", "Si", "Si", "Si", "Si", "Si", "Si", "Si", "Co", "Co", "Co", "Si", "Si", "Co", "Si", "Si", "Co", "Co", "Co", "Co", "Co", "Co", "Co", "Co", "Si", "Co", "Co", "Si", "Si", "Co", "Co", "Si", "As", "As", "As", "As", "As", "As", "In", "In", "In", "In", "In", "In", "As", "As", "As", "As", "As", "As", "Al", "Al", "Al", "Al", "Al", "Al", "As", "As", "As", "As", "As", "As", "In", "In", "In", "In", "In", "In", "As", "As", "As", "As", "As", "As", "Al", "Al", "Al", "Al", "Al", "Al", "As", "As", "As", "As", "As", "As", "In", "In", "In", "In", "In", "In", "As", "As", "As", "As", "As", "As", "Al", "Al", "Al", "Al", "Al", "Al", "As", "As", "As", "As", "As", "As", "In", "In", "In", "In", "In", "In", "As", "As", "As", "As", "As", "As", "Al", "Al", "Al", "Al", "Al", "Al", "As", "As", "As", "As", "As", "As", "Si", "Co", "Co", "Si", "Co", "Co", "Si", "Si", "Co", "Co", "Co", "Co", "Co", "Co", "Co", "Co", "Si", "Si", "Co", "Si", "Si", "Co", "Co", "Co", "Si", "Si", "Si", "Si", "Si", "Si", "Si", "Si", "Co", "Co", "Si", "Si", "Co", "Co", "Si", "Si", "Co", "Co", "Co", "Co", "Co", "Co", "Co", "Co", "Co", "Co", "Co", "Co", "Si", "Si", "Si", "Si", "Si", "Si", "Si", "Si", "Si", "Si", "Si", "Si", "Si", "Si", "Si", "Si", "Co", "Co", "Co", "Co", "Co", "Co", "Co", "Co", "Co", "Co", "Co", "Co"], "cartesian_positions_angstrom": [[-3.294, -3.203, -16.163], [-0.182, -0.141, -16.184], [-9.515, -9.493, -16.157], [-13.372, -7.539, -16.152], [-6.4, -6.356, -16.098], [-7.163, -1.26, -16.098], [-4.022, 1.829, -16.119], [-10.263, -4.404, -16.089], [-8.349, -7.485, -15.541], [-11.472, -10.612, -15.57], [-5.251, -4.32, -15.522], [-2.134, -1.22, -15.506], [-7.891, -4.815, -15.153], [-11.015, -7.981, -15.175], [-1.634, 1.369, -15.143], [-4.753, -1.698, -15.08], [-9.887, -6.043, -14.624], [-6.766, -2.845, -14.584], [-13.006, -9.173, -14.615], [-5.85, 0.598, -14.556], [-15.201, -8.841, -14.543], [-3.608, 0.255, -14.51], [-12.057, -5.737, -14.436], [-8.94, -2.522, -14.376], [-7.757, -0.497, -13.958], [-13.961, -6.9, -13.994], [-4.609, 2.525, -13.949], [-10.853, -3.72, -13.878], [-9.358, -8.414, -13.75], [-12.435, -11.504, -13.73], [-6.231, -5.171, -13.692], [-3.06, -2.055, -13.578], [-8.248, -6.548, -13.065], [-8.502, -4.386, -13.013], [-11.66, -7.589, -13.03], [-5.116, -3.25, -12.992], [-11.298, -9.743, -13.009], [-5.368, -1.02, -12.957], [-2.196, 1.976, -12.962], [-1.784, -0.249, -12.798], [-4.205, 0.95, -12.337], [-13.679, -8.336, -12.214], [-7.111, 0.155, -11.824], [-10.286, -4.114, -11.683], [-6.799, -4.342, -11.537], [-9.927, -8.194, -11.524], [-6.073, -1.974, -10.402], [-2.124, -1.66, -10.424], [-2.026, 1.857, -10.382], [-14.551, -6.42, -10.254], [-10.507, -6.115, -10.019], [-10.341, -2.164, -9.932], [-4.157, 2.083, -8.771], [-12.496, -10.454, -8.66], [-4.103, -1.992, -8.66], [-8.13, -2.039, -8.602], [-12.577, -6.279, -8.494], [-8.354, -6.226, -8.463], [-12.506, -8.385, -7.238], [-8.351, -8.319, -7.177], [-8.249, -4.107, -7.207], [-4.088, -4.096, -7.297], [-4.16, 0.064, -7.305], [-0.012, -0.067, -7.302], [-14.582, -8.329, -5.911], [-10.438, -8.327, -5.882], [-10.374, -4.149, -5.904], [-6.16, -4.146, -5.907], [-6.203, 0.021, -5.912], [-2.082, 0.0, -5.936], [-2.078, 2.078, -4.298], [-10.389, -10.389, -4.298], [-10.389, -6.233, -4.298], [-6.233, -6.233, -4.298], [-6.233, -2.078, -4.298], [-2.078, -2.078, -4.298], [-12.467, -10.389, -2.695], [-12.467, -6.233, -2.695], [-8.311, -6.233, -2.695], [-8.311, -2.078, -2.695], [-4.156, -2.078, -2.695], [-4.156, 2.078, -2.695], [-12.467, -8.311, -1.348], [-8.311, -8.311, -1.348], [-8.311, -4.156, -1.348], [-4.156, -4.156, -1.348], [-4.156, 0.0, -1.348], [0.0, 0.0, -1.348], [-14.545, -8.311, 0.0], [-10.389, -8.311, 0.0], [-10.389, -4.156, 0.0], [-6.233, -4.156, 0.0], [-6.233, 0.0, 0.0], [-2.078, 0.0, 0.0], [-2.078, 2.078, 1.603], [-10.389, -10.389, 1.603], [-10.389, -6.233, 1.603], [-6.233, -6.233, 1.603], [-6.233, -2.078, 1.603], [-2.078, -2.078, 1.603], [-12.467, -10.389, 3.206], [-12.467, -6.233, 3.206], [-8.311, -6.233, 3.206], [-8.311, -2.078, 3.206], [-4.156, -2.078, 3.206], [-4.156, 2.078, 3.206], [-12.467, -8.311, 4.554], [-8.311, -8.311, 4.554], [-8.311, -4.156, 4.554], [-4.156, -4.156, 4.554], [-4.156, 0.0, 4.554], [0.0, 0.0, 4.554], [-14.54, -8.34, 5.936], [-10.41, -8.347, 5.918], [-10.411, -4.218, 5.876], [-6.23, -4.145, 5.893], [-6.221, 0.072, 5.903], [-2.055, 0.009, 5.913], [-6.277, -6.28, 7.41], [-6.159, -2.023, 7.45], [-10.521, -6.269, 7.511], [-10.471, -10.419, 7.538], [-6.151, 2.129, 7.572], [-14.453, -10.419, 7.569], [-8.316, -2.12, 8.922], [-8.384, -6.311, 8.998], [-4.112, -1.927, 9.117], [-4.038, 2.091, 9.182], [-12.58, -6.249, 9.202], [-12.429, -10.414, 9.307], [-4.267, -4.137, 10.159], [-8.224, -4.231, 10.263], [-8.441, -8.281, 10.498], [-12.637, -8.271, 10.64], [-4.147, 0.151, 10.704], [-16.417, -8.422, 10.73], [-10.29, -3.779, 11.494], [-6.462, -0.511, 11.506], [-6.216, -4.062, 11.634], [-2.002, -0.832, 11.797], [-10.418, -7.51, 12.136], [-13.632, -10.404, 12.334], [-14.812, -7.985, 12.679], [-3.14, 0.889, 12.954], [-12.593, -8.433, 12.981], [-5.349, 1.131, 12.971], [-6.476, -2.254, 12.978], [-9.681, -5.48, 13.006], [-11.825, -5.104, 13.004], [-8.639, -2.013, 13.043], [-4.144, 3.207, 13.514], [-7.261, 0.02, 13.679], [-13.598, -6.219, 13.707], [-10.5, -3.138, 13.714], [-5.806, -4.614, 13.857], [-12.036, -10.843, 13.922], [-8.992, -7.749, 13.95], [-2.583, -1.507, 13.942], [-4.617, -2.698, 14.349], [-7.824, -5.835, 14.398], [-14.317, -9.841, 14.511], [-10.93, -8.977, 14.526], [-1.493, 0.391, 14.549], [-4.936, -0.522, 14.573], [-11.27, -6.786, 14.607], [-8.131, -3.659, 14.596], [-3.799, 1.505, 15.075], [-10.068, -4.791, 15.14], [-13.199, -7.867, 15.146], [-6.902, -1.655, 15.124], [-15.784, -8.363, 15.487], [-6.411, 0.994, 15.51], [-9.575, -2.116, 15.508], [-12.706, -5.246, 15.544], [-8.442, -0.165, 16.073], [-11.581, -3.288, 16.12], [-6.49, -4.031, 16.061], [-3.349, -0.919, 16.085], [-14.705, -6.417, 16.169], [-5.292, 2.949, 16.155], [-12.734, -10.254, 16.108], [-9.626, -7.144, 16.118], [-5.256, -2.034, 16.764], [-8.399, -5.154, 16.778], [-11.522, -8.271, 16.808], [-2.144, 1.08, 16.781], [-4.742, 0.578, 17.022], [-7.888, -2.545, 17.017], [-11.021, -5.66, 17.05], [-14.129, -8.781, 17.044], [-2.897, -2.61, 17.663], [-6.029, -5.718, 17.656], [-9.152, -8.829, 17.692], [-12.258, -11.951, 17.685], [-6.75, -0.652, 17.665], [-9.883, -3.764, 17.691], [-13.008, -6.878, 17.723], [-3.628, 2.471, 17.708], [-1.741, -0.591, 18.285], [-4.861, -3.717, 18.242], [-7.987, -6.82, 18.277], [-11.108, -9.937, 18.306], [-4.354, -1.095, 18.659], [-7.482, -4.213, 18.649], [-10.604, -7.32, 18.684], [-13.716, -10.443, 18.697], [-5.448, 1.16, 19.244], [-8.573, -1.957, 19.229], [-11.695, -5.048, 19.265], [-14.814, -8.176, 19.278], [-3.245, 0.861, 19.284], [-6.366, -2.262, 19.248], [-9.494, -5.365, 19.278], [-12.62, -8.479, 19.296], [-7.351, 0.024, 19.888], [-10.476, -3.076, 19.922], [-13.59, -6.165, 19.94], [-4.235, 3.156, 19.921], [-2.683, -1.51, 20.157], [-5.806, -4.629, 20.142], [-8.929, -7.718, 20.187], [-12.042, -10.836, 20.188]]}, "structure_relaxed_in_r2scan": {"lattice_angstrom": [[-4.156, 4.156, 0.0], [-12.467, -12.467, 0.0], [-3.771, -7.676, 36.994]], "species": ["Co", "Co", "Co", "Si", "Co", "Si", "Si", "Si", "Si", "Si", "Si", "Si", "Si", "Si", "Si", "Si", "Co", "Co", "Co", "Si", "Si", "Co", "Si", "Si", "Co", "Co", "Co", "Co", "Co", "Co", "Co", "Co", "Si", "Co", "Co", "Si", "Si", "Co", "Co", "Si", "As", "As", "As", "As", "As", "As", "In", "In", "In", "In", "In", "In", "As", "As", "As", "As", "As", "As", "Al", "Al", "Al", "Al", "Al", "Al", "As", "As", "As", "As", "As", "As", "In", "In", "In", "In", "In", "In", "As", "As", "As", "As", "As", "As", "Al", "Al", "Al", "Al", "Al", "Al", "As", "As", "As", "As", "As", "As", "In", "In", "In", "In", "In", "In", "As", "As", "As", "As", "As", "As", "Al", "Al", "Al", "Al", "Al", "Al", "As", "As", "As", "As", "As", "As", "In", "In", "In", "In", "In", "In", "As", "As", "As", "As", "As", "As", "Al", "Al", "Al", "Al", "Al", "Al", "As", "As", "As", "As", "As", "As", "Si", "Co", "Co", "Si", "Co", "Co", "Si", "Si", "Co", "Co", "Co", "Co", "Co", "Co", "Co", "Co", "Si", "Si", "Co", "Si", "Si", "Co", "Co", "Co", "Si", "Si", "Si", "Si", "Si", "Si", "Si", "Si", "Co", "Co", "Si", "Si", "Co", "Co", "Si", "Si", "Co", "Co", "Co", "Co", "Co", "Co", "Co", "Co", "Co", "Co", "Co", "Co", "Si", "Si", "Si", "Si", "Si", "Si", "Si", "Si", "Si", "Si", "Si", "Si", "Si", "Si", "Si", "Si", "Co", "Co", "Co", "Co", "Co", "Co", "Co", "Co", "Co", "Co", "Co", "Co"], "cartesian_positions_angstrom": [[-3.297, -3.178, -16.157], [-0.191, -0.125, -16.186], [-9.508, -9.475, -16.133], [-13.36, -7.528, -16.174], [-6.392, -6.338, -16.067], [-7.149, -1.246, -16.093], [-4.016, 1.84, -16.142], [-10.254, -4.397, -16.104], [-8.359, -7.47, -15.549], [-11.479, -10.595, -15.6], [-5.238, -4.294, -15.527], [-2.149, -1.204, -15.524], [-7.894, -4.796, -15.159], [-11.017, -7.97, -15.162], [-1.642, 1.384, -15.16], [-4.751, -1.682, -15.084], [-9.874, -6.018, -14.61], [-6.756, -2.831, -14.567], [-13.01, -9.162, -14.618], [-5.854, 0.622, -14.576], [-15.209, -8.819, -14.583], [-3.608, 0.279, -14.49], [-12.057, -5.742, -14.407], [-8.939, -2.516, -14.378], [-7.737, -0.479, -13.919], [-13.972, -6.9, -13.986], [-4.612, 2.546, -13.95], [-10.84, -3.715, -13.868], [-9.351, -8.388, -13.713], [-12.444, -11.479, -13.734], [-6.214, -5.132, -13.683], [-3.03, -2.005, -13.539], [-8.226, -6.523, -13.098], [-8.493, -4.383, -12.99], [-11.699, -7.609, -12.995], [-5.094, -3.218, -13.005], [-11.318, -9.739, -13.039], [-5.364, -0.999, -12.945], [-2.228, 2.019, -12.969], [-1.773, -0.209, -12.773], [-4.253, 0.99, -12.324], [-13.734, -8.315, -12.188], [-7.113, 0.132, -11.767], [-10.299, -4.123, -11.666], [-6.802, -4.341, -11.523], [-9.976, -8.296, -11.488], [-6.073, -2.001, -10.383], [-2.126, -1.633, -10.424], [-2.018, 1.761, -10.388], [-14.521, -6.503, -10.206], [-10.53, -6.158, -10.068], [-10.345, -2.172, -9.93], [-4.157, 2.076, -8.768], [-12.491, -10.466, -8.659], [-4.095, -2.012, -8.652], [-8.14, -2.047, -8.588], [-12.548, -6.281, -8.466], [-8.376, -6.231, -8.483], [-12.495, -8.391, -7.234], [-8.349, -8.314, -7.179], [-8.262, -4.124, -7.21], [-4.1, -4.107, -7.282], [-4.166, 0.056, -7.306], [-0.008, -0.072, -7.297], [-14.575, -8.33, -5.907], [-10.431, -8.331, -5.876], [-10.378, -4.147, -5.898], [-6.174, -4.15, -5.9], [-6.208, 0.019, -5.905], [-2.085, -0.003, -5.931], [-2.078, 2.078, -4.298], [-10.389, -10.389, -4.298], [-10.389, -6.233, -4.298], [-6.233, -6.233, -4.298], [-6.233, -2.078, -4.298], [-2.078, -2.078, -4.298], [-12.467, -10.389, -2.695], [-12.467, -6.233, -2.695], [-8.311, -6.233, -2.695], [-8.311, -2.078, -2.695], [-4.156, -2.078, -2.695], [-4.156, 2.078, -2.695], [-12.467, -8.311, -1.348], [-8.311, -8.311, -1.348], [-8.311, -4.156, -1.348], [-4.156, -4.156, -1.348], [-4.156, 0.0, -1.348], [0.0, 0.0, -1.348], [-14.545, -8.311, 0.0], [-10.389, -8.311, 0.0], [-10.389, -4.156, 0.0], [-6.233, -4.156, 0.0], [-6.233, 0.0, 0.0], [-2.078, 0.0, 0.0], [-2.078, 2.078, 1.603], [-10.389, -10.389, 1.603], [-10.389, -6.233, 1.603], [-6.233, -6.233, 1.603], [-6.233, -2.078, 1.603], [-2.078, -2.078, 1.603], [-12.467, -10.389, 3.206], [-12.467, -6.233, 3.206], [-8.311, -6.233, 3.206], [-8.311, -2.078, 3.206], [-4.156, -2.078, 3.206], [-4.156, 2.078, 3.206], [-12.467, -8.311, 4.554], [-8.311, -8.311, 4.554], [-8.311, -4.156, 4.554], [-4.156, -4.156, 4.554], [-4.156, 0.0, 4.554], [0.0, 0.0, 4.554], [-14.54, -8.347, 5.933], [-10.41, -8.345, 5.911], [-10.412, -4.207, 5.866], [-6.229, -4.147, 5.884], [-6.224, 0.058, 5.896], [-2.056, 0.008, 5.908], [-6.267, -6.275, 7.411], [-6.177, -2.034, 7.45], [-10.524, -6.26, 7.495], [-10.468, -10.422, 7.53], [-6.149, 2.118, 7.556], [-14.456, -10.429, 7.574], [-8.321, -2.143, 8.947], [-8.387, -6.302, 8.966], [-4.113, -1.93, 9.095], [-4.05, 2.094, 9.178], [-12.577, -6.264, 9.187], [-12.43, -10.414, 9.306], [-4.276, -4.13, 10.163], [-8.264, -4.274, 10.308], [-8.486, -8.281, 10.445], [-12.653, -8.274, 10.646], [-4.165, 0.131, 10.688], [-16.398, -8.419, 10.746], [-10.368, -3.792, 11.46], [-6.456, -0.51, 11.5], [-6.234, -4.056, 11.63], [-2.026, -0.804, 11.749], [-10.375, -7.54, 12.091], [-13.614, -10.428, 12.332], [-14.77, -7.974, 12.672], [-3.138, 0.919, 12.933], [-12.548, -8.46, 12.983], [-5.337, 1.162, 12.985], [-6.475, -2.236, 12.968], [-9.706, -5.497, 12.963], [-11.83, -5.104, 13.017], [-8.616, -1.989, 13.09], [-4.099, 3.236, 13.494], [-7.239, 0.036, 13.674], [-13.576, -6.22, 13.707], [-10.484, -3.127, 13.677], [-5.805, -4.594, 13.845], [-12.023, -10.838, 13.923], [-9.003, -7.748, 13.942], [-2.583, -1.481, 13.905], [-4.619, -2.689, 14.365], [-7.836, -5.828, 14.36], [-14.299, -9.839, 14.487], [-10.912, -8.978, 14.563], [-1.477, 0.388, 14.567], [-4.932, -0.502, 14.553], [-11.266, -6.782, 14.594], [-8.111, -3.643, 14.58], [-3.788, 1.504, 15.081], [-10.064, -4.787, 15.124], [-13.189, -7.868, 15.157], [-6.891, -1.652, 15.138], [-15.773, -8.374, 15.506], [-6.394, 1.009, 15.516], [-9.567, -2.125, 15.515], [-12.696, -5.246, 15.566], [-8.436, -0.154, 16.046], [-11.572, -3.277, 16.095], [-6.493, -4.02, 16.076], [-3.343, -0.902, 16.081], [-14.697, -6.418, 16.167], [-5.277, 2.947, 16.151], [-12.733, -10.246, 16.129], [-9.624, -7.127, 16.131], [-5.239, -2.024, 16.748], [-8.398, -5.149, 16.754], [-11.516, -8.265, 16.804], [-2.139, 1.08, 16.775], [-4.736, 0.582, 17.039], [-7.885, -2.538, 17.036], [-11.019, -5.652, 17.071], [-14.125, -8.777, 17.075], [-2.89, -2.598, 17.66], [-6.029, -5.704, 17.652], [-9.152, -8.814, 17.696], [-12.25, -11.939, 17.692], [-6.737, -0.647, 17.666], [-9.876, -3.76, 17.688], [-12.998, -6.874, 17.736], [-3.617, 2.472, 17.726], [-1.742, -0.59, 18.294], [-4.858, -3.71, 18.238], [-7.991, -6.814, 18.271], [-11.109, -9.93, 18.317], [-4.346, -1.097, 18.682], [-7.478, -4.211, 18.655], [-10.601, -7.318, 18.703], [-13.711, -10.446, 18.725], [-5.448, 1.168, 19.26], [-8.573, -1.944, 19.233], [-11.696, -5.036, 19.269], [-14.814, -8.164, 19.301], [-3.235, 0.858, 19.308], [-6.356, -2.258, 19.258], [-9.485, -5.356, 19.293], [-12.612, -8.473, 19.324], [-7.343, 0.032, 19.878], [-10.475, -3.073, 19.913], [-13.587, -6.159, 19.946], [-4.231, 3.155, 19.925], [-2.683, -1.508, 20.199], [-5.806, -4.623, 20.159], [-8.93, -7.713, 20.223], [-12.038, -10.824, 20.231]]}}, {"contact_face": "(110)", "contact_strains_percent": [0.6, -5.2], "area_angstrom2": 103.6, "formula": "Al22As49Co78In25Si70", "electron_barrier_eV": 0.81, "hole_barrier_eV": 0.55, "interface_energy_J_per_m2": 2.04, "rough_electron_barriers_at_the_semiconductors_upper_and_lower_faces_from_the_field_in_its_middle_eV": [0.87, 0.75], "depth_of_the_deepest_atom_whose_bonding_differs_from_the_bulks_angstrom": 4.2, "k_mesh": [4, 2, 1], "largest_force_eV_per_angstrom": 0.078, "relaxation_settled": true, "thickest_mixed_layer_angstrom": 0.9, "contact_atoms": 148, "contact_atoms_over_3.6_angstrom_from_the_semiconductors": 97, "structure_from_the_learned_potential": {"lattice_angstrom": [[4.156, 4.156, 0.0], [-12.467, 12.467, 0.0], [-5.378, 2.736, 38.119]], "species": ["Co", "Co", "Co", "Co", "Co", "Co", "Co", "Co", "Si", "Si", "Si", "Si", "Si", "Si", "Si", "Si", "Si", "Si", "Si", "Si", "Si", "Co", "Co", "Si", "Si", "Si", "Co", "Co", "Co", "Co", "Co", "Co", "Co", "Co", "Co", "Co", "Co", "As", "As", "As", "As", "As", "As", "As", "In", "In", "In", "In", "In", "As", "As", "As", "As", "As", "As", "In", "Al", "Al", "Al", "Al", "Al", "Al", "As", "As", "As", "As", "As", "As", "In", "In", "In", "In", "In", "In", "As", "As", "As", "As", "As", "As", "Al", "Al", "Al", "Al", "Al", "Al", "As", "As", "As", "As", "As", "As", "In", "In", "In", "In", "In", "In", "As", "As", "As", "As", "As", "As", "Al", "Al", "Al", "Al", "Al", "Al", "As", "As", "As", "As", "As", "As", "In", "In", "In", "In", "In", "In", "As", "As", "In", "As", "As", "Co", "As", "As", "Al", "Al", "Al", "Al", "Si", "Si", "Si", "Si", "Si", "Co", "Co", "Co", "Si", "Co", "Co", "Co", "Co", "Co", "Co", "Co", "Co", "Co", "Si", "Si", "Si", "Si", "Co", "Co", "Co", "Co", "Si", "Si", "Si", "Si", "Si", "Si", "Si", "Si", "Si", "Si", "Si", "Si", "Co", "Co", "Co", "Co", "Co", "Co", "Co", "Co", "Co", "Co", "Co", "Co", "Co", "Co", "Co", "Co", "Si", "Si", "Si", "Si", "Si", "Si", "Si", "Si", "Si", "Si", "Si", "Si", "Si", "Si", "Si", "Si", "Co", "Co", "Co", "Co", "Co", "Co", "Co", "Co", "Co", "Co", "Co", "Co", "Co", "Co", "Co", "Co", "Si", "Si", "Si", "Si", "Si", "Si", "Si", "Si", "Si", "Si", "Si", "Si", "Si", "Si", "Si", "Si", "Co", "Co", "Co", "Co", "Co", "Co", "Co", "Co"], "cartesian_positions_angstrom": [[-2.382, 5.709, -16.13], [-8.611, 11.938, -16.11], [0.739, 2.574, -16.092], [-5.508, 8.84, -16.11], [-7.617, 14.236, -15.461], [-4.545, 11.15, -15.474], [1.734, 4.866, -15.447], [-1.406, 8.011, -15.481], [-3.612, 7.716, -15.454], [-0.476, 4.555, -15.397], [-9.832, 13.912, -15.362], [-6.722, 10.804, -15.369], [-2.526, 9.983, -14.881], [3.722, 3.688, -14.82], [-5.626, 13.097, -14.811], [0.619, 6.81, -14.797], [-4.067, 5.331, -14.525], [-7.179, 8.454, -14.399], [-10.299, 11.578, -14.324], [-0.976, 2.262, -14.228], [-7.972, 12.63, -13.958], [-2.15, 4.215, -13.915], [0.999, 1.057, -13.915], [-1.734, 6.396, -13.878], [-4.942, 9.562, -13.833], [1.376, 3.219, -13.809], [-5.207, 7.369, -13.857], [-8.348, 10.434, -13.886], [0.224, 5.146, -13.298], [-2.927, 8.306, -13.318], [-9.088, 14.445, -13.132], [-6.022, 11.456, -13.12], [-3.398, 10.894, -13.048], [-0.332, 7.864, -12.977], [-6.472, 14.043, -12.851], [2.865, 4.617, -12.977], [-3.514, 5.965, -12.422], [-4.346, 12.936, -12.204], [-7.587, 16.187, -12.137], [-1.657, 9.677, -12.0], [-7.778, 12.515, -11.617], [-2.605, 3.943, -11.725], [-4.444, 7.948, -11.691], [1.198, 4.285, -11.392], [-1.252, 6.35, -10.993], [-6.155, 10.211, -10.734], [-10.267, 14.332, -10.639], [-1.914, 2.052, -9.913], [-6.207, 14.537, -10.195], [-8.171, 10.369, -8.738], [-4.417, 10.385, -8.58], [-0.063, 6.319, -8.585], [0.278, 2.01, -8.615], [-8.368, 14.548, -8.665], [-3.794, 6.286, -8.56], [-6.178, 6.03, -9.414], [-4.219, 12.508, -7.281], [-8.305, 12.451, -7.336], [0.03, 8.411, -7.2], [-4.211, 8.283, -7.189], [0.026, -0.039, -7.248], [0.036, 4.155, -7.31], [-6.271, 12.478, -5.917], [-10.355, 12.446, -5.922], [-2.085, 8.335, -5.888], [-6.307, 8.305, -5.898], [2.091, 4.169, -5.922], [-2.022, 4.133, -5.908], [-6.233, 10.389, -4.298], [-6.233, 14.545, -4.298], [-2.078, 6.233, -4.298], [-6.233, 6.233, -4.298], [2.078, 2.078, -4.298], [2.078, 6.233, -4.298], [-4.156, 10.389, -2.695], [-8.311, 10.389, -2.695], [0.0, 6.233, -2.695], [-4.156, 6.233, -2.695], [-8.311, 14.545, -2.695], [0.0, 2.078, -2.695], [-4.156, 12.467, -1.348], [-8.311, 12.467, -1.348], [0.0, 8.311, -1.348], [-4.156, 8.311, -1.348], [0.0, 0.0, -1.348], [0.0, 4.156, -1.348], [-6.233, 12.467, 0.0], [-10.389, 12.467, 0.0], [-2.078, 8.311, 0.0], [-6.233, 8.311, 0.0], [2.078, 4.156, 0.0], [-2.078, 4.156, 0.0], [-6.233, 10.389, 1.603], [-6.233, 14.545, 1.603], [-2.078, 6.233, 1.603], [-6.233, 6.233, 1.603], [2.078, 2.078, 1.603], [2.078, 6.233, 1.603], [-4.156, 10.389, 3.206], [-8.311, 10.389, 3.206], [0.0, 6.233, 3.206], [-4.156, 6.233, 3.206], [-8.311, 14.545, 3.206], [0.0, 2.078, 3.206], [-4.156, 12.467, 4.554], [-8.311, 12.467, 4.554], [0.0, 8.311, 4.554], [-4.156, 8.311, 4.554], [0.0, 0.0, 4.554], [0.0, 4.156, 4.554], [-6.23, 12.492, 5.925], [-10.396, 12.468, 5.896], [-2.059, 8.244, 6.039], [-6.26, 8.393, 5.929], [2.098, 4.091, 5.762], [-2.093, 4.194, 5.924], [1.354, 2.117, 7.345], [-1.596, 2.005, 7.324], [-6.446, 14.606, 7.522], [-2.071, 10.443, 7.531], [-6.419, 10.478, 7.607], [-1.962, 6.08, 7.832], [0.521, 5.16, 8.701], [-8.757, 14.342, 8.808], [-4.355, 7.468, 9.438], [-4.062, 10.23, 9.483], [-8.946, 10.18, 9.779], [-6.624, 10.629, 10.09], [0.564, 1.043, 10.1], [-2.663, 4.23, 10.185], [-7.841, 12.666, 10.405], [1.383, 3.477, 10.448], [0.767, 6.01, 10.936], [-2.218, 9.09, 10.986], [-5.33, 12.215, 11.017], [-8.442, 15.263, 11.025], [-7.054, 9.046, 11.574], [-10.308, 12.302, 11.587], [-1.011, 2.942, 11.626], [2.963, 4.828, 11.668], [-3.428, 11.1, 11.67], [-6.443, 14.263, 11.673], [-4.04, 6.035, 11.735], [-0.226, 8.049, 11.766], [-8.298, 10.981, 12.255], [-5.21, 7.839, 12.359], [-2.114, 4.806, 12.422], [1.034, 1.665, 12.4], [-8.801, 13.626, 12.559], [0.522, 4.262, 12.606], [-5.722, 10.505, 12.593], [-2.586, 7.406, 12.656], [-0.689, 6.285, 13.157], [-3.826, 9.363, 13.148], [-6.929, 12.49, 13.161], [2.434, 3.159, 13.188], [-4.729, 12.81, 13.196], [1.524, 6.567, 13.264], [-7.821, 15.912, 13.253], [-1.622, 9.693, 13.293], [-6.886, 7.48, 13.805], [-9.958, 10.615, 13.799], [-0.642, 1.262, 13.836], [-3.765, 4.369, 13.879], [-7.364, 10.102, 14.171], [-1.12, 3.875, 14.231], [-10.459, 13.22, 14.211], [-4.249, 6.996, 14.237], [1.127, 4.969, 14.801], [-1.997, 8.08, 14.812], [-5.106, 11.196, 14.761], [-8.206, 14.312, 14.787], [0.836, 2.762, 14.832], [-2.283, 5.872, 14.855], [-5.414, 8.994, 14.822], [-8.509, 12.111, 14.806], [0.008, 6.858, 15.492], [-3.118, 9.979, 15.483], [-6.221, 13.093, 15.45], [3.131, 3.745, 15.466], [-1.538, 2.203, 15.749], [-4.664, 5.321, 15.766], [-7.777, 8.438, 15.71], [-10.877, 11.552, 15.725], [-0.553, 4.497, 16.388], [-3.677, 7.614, 16.391], [-6.79, 10.731, 16.351], [-9.899, 13.852, 16.365], [-2.759, 4.19, 16.412], [-5.882, 7.31, 16.392], [-8.986, 10.42, 16.373], [0.364, 1.074, 16.39], [1.459, 3.342, 16.975], [-1.663, 6.456, 16.993], [-4.786, 9.574, 16.97], [-7.891, 12.69, 16.956], [0.952, 5.952, 17.38], [-2.172, 9.069, 17.386], [-5.28, 12.183, 17.35], [-8.393, 15.304, 17.357], [-0.94, 2.89, 17.955], [-4.06, 6.007, 17.968], [-7.172, 9.123, 17.933], [-10.286, 12.242, 17.933], [2.914, 4.84, 17.976], [-0.209, 7.958, 17.996], [-3.327, 11.076, 17.979], [-6.436, 14.192, 17.958], [-2.069, 4.79, 18.634], [-5.184, 7.907, 18.627], [-8.298, 11.024, 18.598], [1.051, 1.675, 18.61], [0.546, 4.282, 18.882], [-2.574, 7.398, 18.897], [-5.688, 10.518, 18.867], [-8.805, 13.638, 18.86], [1.532, 6.577, 19.527], [-1.588, 9.692, 19.542], [-4.705, 12.814, 19.505], [-7.819, 15.934, 19.505], [-0.674, 6.273, 19.568], [-3.79, 9.388, 19.566], [-6.906, 12.51, 19.525], [2.444, 3.158, 19.547], [-0.611, 1.264, 20.128], [-3.735, 4.373, 20.151], [-6.845, 7.492, 20.133], [-9.971, 10.625, 20.108], [-1.121, 3.879, 20.523], [-4.238, 6.994, 20.542], [-7.351, 10.115, 20.499], [-10.479, 13.238, 20.508], [1.151, 4.968, 21.109], [-1.973, 8.083, 21.144], [-5.086, 11.204, 21.092], [-8.216, 14.336, 21.092], [0.84, 2.769, 21.128], [-2.277, 5.873, 21.144], [-5.393, 9.004, 21.137], [-8.52, 12.131, 21.089], [0.028, 6.852, 21.768], [-3.095, 9.98, 21.786], [-6.23, 13.126, 21.735], [3.132, 3.757, 21.752]]}, "structure_relaxed_in_r2scan": {"lattice_angstrom": [[4.156, 4.156, 0.0], [-12.467, 12.467, 0.0], [-5.382, 2.723, 38.163]], "species": ["Co", "Co", "Co", "Co", "Co", "Co", "Co", "Co", "Si", "Si", "Si", "Si", "Si", "Si", "Si", "Si", "Si", "Si", "Si", "Si", "Si", "Co", "Co", "Si", "Si", "Si", "Co", "Co", "Co", "Co", "Co", "Co", "Co", "Co", "Co", "Co", "Co", "As", "As", "As", "As", "As", "As", "As", "In", "In", "In", "In", "In", "As", "As", "As", "As", "As", "As", "In", "Al", "Al", "Al", "Al", "Al", "Al", "As", "As", "As", "As", "As", "As", "In", "In", "In", "In", "In", "In", "As", "As", "As", "As", "As", "As", "Al", "Al", "Al", "Al", "Al", "Al", "As", "As", "As", "As", "As", "As", "In", "In", "In", "In", "In", "In", "As", "As", "As", "As", "As", "As", "Al", "Al", "Al", "Al", "Al", "Al", "As", "As", "As", "As", "As", "As", "In", "In", "In", "In", "In", "In", "As", "As", "In", "As", "As", "Co", "As", "As", "Al", "Al", "Al", "Al", "Si", "Si", "Si", "Si", "Si", "Co", "Co", "Co", "Si", "Co", "Co", "Co", "Co", "Co", "Co", "Co", "Co", "Co", "Si", "Si", "Si", "Si", "Co", "Co", "Co", "Co", "Si", "Si", "Si", "Si", "Si", "Si", "Si", "Si", "Si", "Si", "Si", "Si", "Co", "Co", "Co", "Co", "Co", "Co", "Co", "Co", "Co", "Co", "Co", "Co", "Co", "Co", "Co", "Co", "Si", "Si", "Si", "Si", "Si", "Si", "Si", "Si", "Si", "Si", "Si", "Si", "Si", "Si", "Si", "Si", "Co", "Co", "Co", "Co", "Co", "Co", "Co", "Co", "Co", "Co", "Co", "Co", "Co", "Co", "Co", "Co", "Si", "Si", "Si", "Si", "Si", "Si", "Si", "Si", "Si", "Si", "Si", "Si", "Si", "Si", "Si", "Si", "Co", "Co", "Co", "Co", "Co", "Co", "Co", "Co"], "cartesian_positions_angstrom": [[-2.364, 5.711, -16.13], [-8.595, 11.953, -16.106], [0.745, 2.592, -16.094], [-5.507, 8.86, -16.101], [-7.588, 14.27, -15.486], [-4.537, 11.184, -15.475], [1.742, 4.887, -15.439], [-1.407, 8.021, -15.476], [-3.617, 7.729, -15.462], [-0.471, 4.566, -15.406], [-9.817, 13.932, -15.404], [-6.724, 10.819, -15.388], [-2.515, 10.015, -14.904], [3.73, 3.722, -14.87], [-5.594, 13.145, -14.828], [0.608, 6.821, -14.821], [-4.059, 5.337, -14.549], [-7.187, 8.492, -14.389], [-10.304, 11.592, -14.351], [-0.952, 2.289, -14.274], [-7.966, 12.691, -14.012], [-2.136, 4.207, -13.888], [1.022, 1.082, -13.931], [-1.748, 6.398, -13.892], [-4.945, 9.583, -13.853], [1.395, 3.253, -13.817], [-5.202, 7.395, -13.829], [-8.334, 10.504, -13.792], [0.231, 5.157, -13.277], [-2.922, 8.318, -13.31], [-9.073, 14.5, -13.2], [-5.992, 11.472, -13.151], [-3.391, 10.9, -13.062], [-0.329, 7.86, -13.004], [-6.478, 14.045, -12.842], [2.92, 4.648, -12.996], [-3.526, 5.974, -12.467], [-4.358, 12.939, -12.186], [-7.552, 16.203, -12.142], [-1.672, 9.743, -12.003], [-7.841, 12.372, -11.714], [-2.62, 3.95, -11.688], [-4.405, 7.936, -11.657], [1.31, 4.327, -11.381], [-1.132, 6.264, -11.065], [-6.107, 10.2, -10.727], [-10.304, 14.297, -10.692], [-1.96, 2.114, -9.8], [-6.212, 14.511, -10.209], [-8.165, 10.358, -8.74], [-4.401, 10.373, -8.553], [-0.126, 6.288, -8.56], [0.286, 2.009, -8.609], [-8.39, 14.516, -8.702], [-3.783, 6.26, -8.534], [-6.159, 6.098, -9.417], [-4.22, 12.507, -7.268], [-8.319, 12.436, -7.331], [0.004, 8.397, -7.188], [-4.211, 8.253, -7.175], [0.004, -0.054, -7.27], [0.025, 4.124, -7.283], [-6.278, 12.477, -5.915], [-10.376, 12.444, -5.925], [-2.096, 8.33, -5.874], [-6.308, 8.308, -5.889], [2.087, 4.161, -5.913], [-2.045, 4.129, -5.898], [-6.233, 10.389, -4.298], [-6.233, 14.545, -4.298], [-2.078, 6.233, -4.298], [-6.233, 6.233, -4.298], [2.078, 2.078, -4.298], [2.078, 6.233, -4.298], [-4.156, 10.389, -2.695], [-8.311, 10.389, -2.695], [0.0, 6.233, -2.695], [-4.156, 6.233, -2.695], [-8.311, 14.545, -2.695], [0.0, 2.078, -2.695], [-4.156, 12.467, -1.348], [-8.311, 12.467, -1.348], [0.0, 8.311, -1.348], [-4.156, 8.311, -1.348], [0.0, 0.0, -1.348], [0.0, 4.156, -1.348], [-6.233, 12.467, 0.0], [-10.389, 12.467, 0.0], [-2.078, 8.311, 0.0], [-6.233, 8.311, 0.0], [2.078, 4.156, 0.0], [-2.078, 4.156, 0.0], [-6.233, 10.389, 1.603], [-6.233, 14.545, 1.603], [-2.078, 6.233, 1.603], [-6.233, 6.233, 1.603], [2.078, 2.078, 1.603], [2.078, 6.233, 1.603], [-4.156, 10.389, 3.206], [-8.311, 10.389, 3.206], [0.0, 6.233, 3.206], [-4.156, 6.233, 3.206], [-8.311, 14.545, 3.206], [0.0, 2.078, 3.206], [-4.156, 12.467, 4.554], [-8.311, 12.467, 4.554], [0.0, 8.311, 4.554], [-4.156, 8.311, 4.554], [0.0, 0.0, 4.554], [0.0, 4.156, 4.554], [-6.228, 12.511, 5.926], [-10.39, 12.474, 5.879], [-2.06, 8.275, 6.021], [-6.257, 8.38, 5.93], [2.09, 4.096, 5.773], [-2.103, 4.188, 5.916], [1.309, 2.103, 7.322], [-1.605, 2.007, 7.342], [-6.434, 14.627, 7.523], [-2.071, 10.449, 7.564], [-6.383, 10.478, 7.579], [-1.983, 6.1, 7.783], [0.483, 5.187, 8.705], [-8.753, 14.324, 8.794], [-4.333, 7.454, 9.446], [-4.09, 10.212, 9.48], [-8.916, 10.19, 9.744], [-6.608, 10.614, 10.087], [0.57, 1.098, 10.115], [-2.661, 4.25, 10.187], [-7.879, 12.648, 10.393], [1.347, 3.524, 10.418], [0.794, 6.045, 10.945], [-2.218, 9.101, 10.974], [-5.346, 12.207, 11.022], [-8.425, 15.263, 11.011], [-7.059, 9.04, 11.601], [-10.318, 12.303, 11.611], [-1.0, 2.951, 11.657], [2.962, 4.826, 11.632], [-3.45, 11.089, 11.663], [-6.416, 14.243, 11.644], [-4.025, 6.058, 11.738], [-0.219, 8.08, 11.755], [-8.292, 10.951, 12.264], [-5.214, 7.846, 12.335], [-2.099, 4.801, 12.414], [1.049, 1.667, 12.416], [-8.794, 13.621, 12.546], [0.529, 4.27, 12.604], [-5.73, 10.514, 12.588], [-2.58, 7.422, 12.644], [-0.693, 6.305, 13.168], [-3.834, 9.371, 13.178], [-6.935, 12.489, 13.178], [2.44, 3.167, 13.199], [-4.725, 12.808, 13.173], [1.521, 6.588, 13.253], [-7.817, 15.918, 13.22], [-1.625, 9.704, 13.272], [-6.882, 7.486, 13.811], [-9.97, 10.612, 13.8], [-0.649, 1.273, 13.83], [-3.768, 4.39, 13.882], [-7.372, 10.099, 14.191], [-1.12, 3.878, 14.244], [-10.456, 13.214, 14.221], [-4.255, 6.996, 14.237], [1.135, 4.98, 14.806], [-1.99, 8.094, 14.817], [-5.095, 11.204, 14.78], [-8.203, 14.317, 14.788], [0.84, 2.766, 14.826], [-2.282, 5.879, 14.846], [-5.421, 9.0, 14.816], [-8.513, 12.108, 14.806], [0.006, 6.868, 15.471], [-3.122, 9.987, 15.471], [-6.222, 13.095, 15.438], [3.135, 3.746, 15.445], [-1.538, 2.207, 15.764], [-4.665, 5.328, 15.787], [-7.775, 8.445, 15.736], [-10.878, 11.552, 15.736], [-0.545, 4.502, 16.389], [-3.671, 7.616, 16.385], [-6.786, 10.73, 16.354], [-9.894, 13.853, 16.367], [-2.762, 4.192, 16.42], [-5.885, 7.308, 16.405], [-8.992, 10.419, 16.39], [0.361, 1.074, 16.396], [1.465, 3.348, 16.981], [-1.661, 6.465, 16.996], [-4.782, 9.577, 16.98], [-7.89, 12.694, 16.967], [0.949, 5.956, 17.388], [-2.177, 9.071, 17.396], [-5.287, 12.184, 17.369], [-8.399, 15.305, 17.37], [-0.931, 2.896, 17.966], [-4.054, 6.015, 17.978], [-7.168, 9.127, 17.953], [-10.281, 12.249, 17.948], [2.917, 4.838, 17.987], [-0.209, 7.956, 18.007], [-3.33, 11.072, 17.996], [-6.441, 14.192, 17.974], [-2.066, 4.793, 18.632], [-5.185, 7.911, 18.627], [-8.302, 11.026, 18.605], [1.054, 1.677, 18.61], [0.551, 4.286, 18.909], [-2.574, 7.404, 18.925], [-5.69, 10.52, 18.901], [-8.807, 13.642, 18.894], [1.543, 6.582, 19.537], [-1.583, 9.698, 19.55], [-4.702, 12.818, 19.525], [-7.812, 15.937, 19.52], [-0.674, 6.276, 19.578], [-3.794, 9.385, 19.585], [-6.912, 12.508, 19.546], [2.443, 3.155, 19.558], [-0.604, 1.273, 20.141], [-3.735, 4.388, 20.155], [-6.844, 7.498, 20.142], [-9.972, 10.634, 20.128], [-1.119, 3.881, 20.538], [-4.243, 6.998, 20.566], [-7.356, 10.115, 20.525], [-10.482, 13.239, 20.537], [1.163, 4.982, 21.118], [-1.972, 8.096, 21.158], [-5.085, 11.21, 21.116], [-8.21, 14.344, 21.11], [0.85, 2.772, 21.161], [-2.273, 5.876, 21.158], [-5.398, 9.002, 21.172], [-8.52, 12.129, 21.129], [0.035, 6.87, 21.777], [-3.105, 9.985, 21.814], [-6.228, 13.133, 21.752], [3.139, 3.763, 21.767]]}}], "notes_on_the_results": {"notes": ["in cells 1 and 2 the two interfaces together are rich in the semiconductor's anions, as the search could choose among a face's endings and add atoms; a real contact with fewer to draw on could have another barrier", "the search could add or remove atoms at the chemical potentials given, as if from a reservoir, and the interface energy includes what that gained; had the two crystals been their only source, with pure elements left over or the alloy's proportions shifted, the same cells would give 2.36 J/m², or less if those elements reacted in turn", "along (001) this ordered alloy is a stack of pure planes, and the search tried only three of each face's four endings, so which parent compound's layer meets the contact, and a surplus of up to a plane, may come from that limit or from only a slight preference"]}, "run_times": ["structure search with the learned potential PET-MAD, 6 runs (180 to 245 atoms): 833 to 1,213 s each on 16 vCPUs (AMD EPYC, Intel Xeon).", "r²SCAN relaxation in our DFT code, 2 runs (244 to 245 atoms): 242 to 315 s each on 60 vCPUs (AMD EPYC, Intel Xeon).", "r²SCAN single point in our DFT code (245 atoms): 1,583 s on 60 vCPUs (Intel Xeon).", "r²SCAN relaxation in our DFT code (222 atoms): 416 s on 16 vCPUs (AMD EPYC).", "r²SCAN single point in our DFT code, 2 runs (222 to 244 atoms): 272 to 336 s each on 60 vCPUs (Intel Xeon)."]}